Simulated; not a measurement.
{"formula": "Ba2CaBiO6", "space_group": "R-3", "property": "electric field gradients and quadrupole couplings", "method": {"name": "r²SCAN", "program": "dft", "known_error": "In our tests on 74 crystals, none a known magnet or with a U, 83 quadrupole couplings lay typically 10% from the measured ones, but small ones can be far off, and in four salts with nearly degenerate d orbitals Fe's Mössbauer splittings were mostly 1.6 to 3 times too large."}, "notes": ["The gradients are for atoms at rest. Vzz is the tensor's principal value of largest size. A coupling is the size of eQVzz/h, for the isotope's tabulated quadrupole moment Q (Stone, IAEA, INDC(NDS)-0833, 2021, and for Bi arXiv:2503.19488). The gradients are calculated with harder PAW data than usual, which can change the gradients at elements other than Bi by about a tenth.", "Spin–orbit coupling is left out, which can move the gradients at and beside Bi. In our tests it moved some heavy elements' by next to nothing, and Bi's in Bi₂Se₃ by over half.", "The gradients are those of the magnetic state, whose order, uneven filling of the orbitals or slight distortion can give a site a gradient or an asymmetry that the structure's symmetry forbids. Where it makes a site's atoms differ, the largest is given. An NQR line leaves out the hyperfine field of that order, which would split it.", "The remaining notes are on the crystal's structure and ground state.", "r²SCAN can give a metal moments that are too large, or that the real one lacks, and can choose the wrong order."], "caution": "Some of these results are doubtful; see the notes after them.", "structure": {"cell": {"a": 6.154, "c": 14.79}, "sites": [["Ba", "6c", 0, 0, 0.2508], ["Ca", "3a", 0, 0, 0], ["Bi", "3b", 0, 0, 0.5], ["O", "18f", 0.017, 0.4559, 0.2472]], "relaxed_in": "r²SCAN", "starting_structure": "a calculated one from the Open Quantum Materials Database"}, "values": {"sites": {"Ba": {"Vzz_1e21_V_per_m2": 3.79, "asymmetry": 0.0, "isotope": "137Ba", "quadrupole_coupling_size_MHz": 21.6, "highest_NQR_line_MHz": 10.8}, "Ca": {"Vzz_1e21_V_per_m2": 0.76, "asymmetry": 0.0, "isotope": "43Ca", "quadrupole_coupling_size_MHz": 0.749, "highest_NQR_line_MHz": 0.16}, "Bi": {"Vzz_1e21_V_per_m2": 1.65, "asymmetry": 0.0, "Vzz_axis": "along c", "isotope": "209Bi", "quadrupole_coupling_size_MHz": 16.8, "highest_NQR_line_MHz": 2.8}, "O": {"Vzz_1e21_V_per_m2": 6.14, "asymmetry": 0.05, "isotope": "17O", "quadrupole_coupling_size_MHz": 3.8, "highest_NQR_line_MHz": 1.14}}}, "ground_state": {"method": "r²SCAN", "program": "dft", "energy_above_hull_meV_per_atom": 69, "magnetic_order": "ferromagnetic", "kind_of_order_is_decided_in_this_method": false}, "notes_on_the_results": {"notes": ["By Löwdin's projections, Bi's p orbital along the axis of Vzz holds 0.57 electrons, and the two across it 0.57 each on average. These counts move charge from anions to cations, so they compare only between sites with like neighbours, and to about 0.03 electron. In our tests an imbalance of under 0.2 electron followed the gradient poorly.", "At Ba, Ca and O, a coarser mesh of k-points may change the gradient by up to a quarter, or by 0.04 × 10²¹ V/m² where it is small.", "The remaining notes are on the crystal's structure and ground state.", "The magnetic order is undecided, since the lowest states are too close to rank with confidence.", "The crystal's carriers and moments are those of holes in its anions' p bands. A functional without exact exchange spreads such holes too far, and so can a hybrid on the same symmetric structure. A real crystal would probably trap them, on single anions or in bonds between two, and not be a magnetic metal."]}, "run_times": {"this_property": ["r²SCAN single point with electric field gradients, 2 runs (10 atoms, spin-polarised, 800 eV cutoff): 65 s (11×11×11 k-mesh) and 1.7 min (14×14×14 k-mesh) on 16 vCPUs (AMD EPYC).", "r²SCAN single point (10 atoms, 8×8×8 k-mesh, spin-polarised): 21 s on 16 vCPUs (AMD EPYC).", "Together these used 50 vCPU-minutes."]}}